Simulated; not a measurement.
{"fragment": "CH2OH", "formula": "CH3O", "face": "η₂-CuAl(001)", "about": "Part of a network of reactions for the thermal atomic layer deposition of CuAl on itself. The slab was cut from the crystal at rev-vdW-DF2's lattice (a = 12.064, b = 4.085, c = 6.914 Å), and is 11.3 Å thick, with its lowest 70% of atoms held and Al and Cu outermost. That cell is monoclinic, with β = 124.9°. In rev-vdW-DF2 it had the lowest surface energy of 43 endings of 6 low-index faces that aren't polar, each in its smallest cell, at chemical potentials midway between those of the film's equilibria with its two neighbouring solids. In rev-vdW-DF2's tests of this slab with Cl, CO and an adatom, a finer k-mesh than the energies' moved an energy of adsorption by up to 0.02 eV (1.6%), a wider cell (where the site was the same) by 0.01 eV (1.1%), and more held layers by 0.05 eV (3.6%), where the percentages are of those energies' mean size. The film is taken to be this form of the crystal, though it may grow in another, or be amorphous.", "method": "Plane-wave PAW DFT. rev-vdW-DF2 made the structures and vibrations, from starts that learned potentials proposed, and r²SCAN+rVV10, optB88-vdW and RPBE are single points on those structures. optB88-vdW is close kin to rev-vdW-DF2, so their agreement shows little, and RPBE has no dispersion, so it binds large fragments too weakly. A star marks what is adsorbed. Each fragment is alone in its cell on a clean face, where a film that grows is crowded and rough. Energies are electronic, with no zero-point energy unless they say so. The slab is Al60Cu55, with its lowest 80 atoms held, in a cell of 1.23 nm² by 27.5 Å, with a dipole correction. Its k-mesh is 2×2 shifted for structures and 3×3 shifted for energies, which are extrapolated from a Gaussian smearing of 0.2 eV. Each energy had a search for lower electronic states. rev-vdW-DF2's also tested for a magnet, and the other methods have spin only where it found one. Free molecules and solids were relaxed in rev-vdW-DF2 too, in cells and meshes of their own, and each method has one cutoff for them and the slab. Atoms count as bonded within 1.22 times the sum of their covalent radii plus 0.1 Å, and hollows of different stacking aren't told apart. Wavenumbers are with the slab held still, so by the reduced mass the stretch of a bond to one of its atoms is too low, by up to about half where that atom is much the lighter.", "search": "The learned potential PET-MAD relaxed 40 starts, which were made by docking it at random sites. It then tried 16 changes to the lowest. Another learned potential relaxed 96 more starts. DFT relaxed 3 of the proposed structures.", "known_errors": ["Against 9 binding energies of H, O and small molecules on Ru, Rh and Ir, derived from measurements, the mean absolute error was 0.33 eV (29% of the mean size) in rev-vdW-DF2, 0.49 (43%) in r²SCAN+rVV10, 0.33 (29%) in optB88-vdW and 0.29 (25%) in RPBE. In rev-vdW-DF2, all of them were too strong. RPBE's error is mostly that of NH₃ and two alkanes, which it binds too weakly or not at all. In rev-vdW-DF2, 7 differences between them of over 0.2 eV (0.61 on average) were 25% off, and 100% had the right sign. So rev-vdW-DF2 missed our pass mark (0.2 eV and 25%, with differences under 50% off and 85% right in sign). Trends between faces are barely tested. No measured case had a halogen, a precursor or a large ligand, or was on Mo or a compound.", "A random 75 early fragments were searched again, about three times as hard and from another seed. In rev-vdW-DF2 that found a state over 0.1 eV lower (3% of a mean formation energy) in 6 of them, by at most 0.8 eV. The larger ones among them had had about 50 to 65 starts on PET-MAD, where later ones have 112."], "formation_energy_eV": {"reaction": "CH4(g) + H2O(g) → CH2OH* + 1.5 H2(g)", "rev-vdW-DF2": 0.33, "r²SCAN+rVV10": 0.41, "optB88-vdW": 0.22, "RPBE": 1.03, "range": "0.81 eV, 163% of their mean size (0.19 eV without RPBE)", "signs": "agree"}, "in_rev-vdW-DF2": {"bonded": "C to 1 Al; O to 1 Al", "bonds_to_the_slab_Å": {"C1–Al(s)": [2.05], "O4–Al(s)": [1.98]}, "own_bonds_Å": {"C1–H2": 1.1, "C1–H3": 1.1, "C1–O4": 1.51, "O4–H5": 0.99}, "bader_charge_e": -0.88, "bader_charges_e": {"C1": -0.24, "H2": 0.02, "H3": 0.02, "O4": -1.19, "H5": 0.52}, "work_function_eV": {"clean": 4.09, "with_it": 3.99}, "largest_move_of_a_slab_atom_Å": 0.33, "poses_and_their_eV_above_it_on_the_structures_mesh": [["C to 1 Al; O to 1 Al", 0.0], ["C to 1 Al; O to 1 Al", 0.04], ["C to 1 Al; O to 1 Al", 0.06]], "structure_Å": "C1 0.00 0.00 1.93; H2 1.04 0.30 2.13; H3 -0.42 -0.43 2.85; O4 -0.72 1.32 1.74; H5 -1.68 1.08 1.64; Al(s) -0.16 -1.18 0.26; Al(s) -0.36 2.35 0.09"}, "run_times": ["a search for a fragment's poses with the learned potential PET-MAD (120 atoms): 242 s on 16 vCPUs (AMD EPYC).", "relaxations with a learned potential, and not DFT (120 atoms): 21 s on one shared H100.", "rev-vdW-DF2 relaxation of a slab, 4 runs (115 to 120 atoms): 109 to 205 s each on 16 vCPUs (AMD EPYC, Intel Xeon).", "rev-vdW-DF2 single point on a slab, with a search for lower electronic states, 3 runs (115 to 120 atoms): 61 to 696 s each on 16 vCPUs (Intel Xeon).", "r²SCAN+rVV10 single point on a slab, with a search for lower electronic states, 2 runs (115 to 120 atoms): 171 to 344 s each on 16 vCPUs (AMD EPYC).", "optB88-vdW single point on a slab, with a search for lower electronic states, 2 runs (115 to 120 atoms): 167 to 266 s each on 16 vCPUs (Intel Xeon).", "RPBE single point on a slab, with a search for lower electronic states, 2 runs (115 to 120 atoms): 43 to 99 s each on 16 vCPUs (AMD EPYC).", "rev-vdW-DF2 force constants of an adsorbate by finite differences in the DFT code (120 atoms): 749 s on 16 vCPUs (AMD EPYC)."]}